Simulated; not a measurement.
{"formula": "Rb2Al2Sb2O7", "space_group": "P-3m1", "property": "large polarons", "method": {"name": "r²SCAN, by Fröhlich's model and Feynman's solution of it, from the band masses, the Born charges and the vibrations at Γ", "program": "dft", "known_error": "In our tests on six simple semiconductors and halides, the electrons' coupling lay within 20% of the value that follows from measurements in five (listed by Devreese, arXiv:cond-mat/0004497) and was half of it in CuCl (whose measured phonon we took from memory), and holes, edges of d or f bands and compounds of Pb, Bi or Po weren't tested."}, "notes": ["Spin–orbit coupling is left out. Where an edge is made of the levels of Sb, other than s levels, it can change that carrier's mass severalfold, and the other values change with the mass.", "Masses are in electron masses, at the polar phonons' energy from each band edge, and α is the Fröhlich coupling. The model leaves out short-range forces, which can trap a carrier whatever its α.", "Here k is in the reciprocal vectors of the cell that is given.", "The remaining notes are on the crystal's structure and ground state.", "The gap in r²SCAN is typically 20 to 30% too narrow, by our tests."], "structure": {"cell": {"a": 5.686, "c": 8.399}, "sites": [["Rb", "2d", "1/3", "2/3", 0.4071], ["Al", "2c", 0, 0, 0.2037], ["Sb", "2d", "1/3", "2/3", 0.848], ["O", "1a", 0, 0, 0], ["O", "6i", 0.1679, 0.8321, 0.7202]], "relaxed_in": "r²SCAN", "starting_structure": "a calculated one from the Materials Project"}, "values": {"electron_frohlich_coupling": 3.02, "electron_polaron_binding_meV": 132, "electron_polaron_mass_m_e": 1.4, "hole_frohlich_coupling": 8.43, "hole_polaron_binding_meV": null, "hole_polaron_mass_m_e": null, "mean_longitudinal_polar_phonon_meV": 42}, "ground_state": {"method": "r²SCAN", "program": "dft", "energy_above_hull_meV_per_atom": 0, "magnetic_order": "none"}, "notes_on_the_results": {"notes": ["ε∞ is 3.00 and ε₀ is 6.59, and 1/ε∞ − 1/ε₀, as a mean over directions, is 0.180. The longitudinal polar modes that screen most lie between 16 and 102 meV. One mean stands for them only roughly.", "Electrons, at K: the conductivity mass is 0.73, and α uses ⟨√m⟩² = 0.74. Summed over the polar modes, α is 3.02, and with a mean phonon of 42 meV the length √(ħ/2mω) is 11.1 Å. The polaron is bound by 132 meV, and its mass is 1.4.", "Holes, at a point near k = (0.19, 0.03, 0): the conductivity mass is 4.5, and α uses ⟨√m⟩² = 5.7. Summed over the polar modes, α is 8.43, and with a mean phonon of 43 meV the length √(ħ/2mω) is 4.0 Å. The polaron is bound by 446 meV, and its mass is 330. With the band's anisotropy, the coupling adds to the polaron's mass, to first order, as α = 11.17 would in a round band. By direction and band, the masses run from about 2.0 to 19 or more, so one mass stands for them only roughly. The polaron's binding and mass count as no value, since so strongly coupled a carrier may well trap itself and hop, which a large polaron's model doesn't describe.", "Each band within 0.12 eV of an edge is calculated out to 0.4 Å⁻¹ from it, and interpolated smoothly between the calculated directions. The conductivity mass is from the carriers' mean squared speed in those bands, by Boltzmann's weights. Their kT is set to two fifths of the phonons' energy, so that a parabolic band's current would be carried at that energy.", "For the coupling and the range of masses, a band is taken as a parabola in each direction, which understates α and the polaron's mass where it flattens further out. Where it doesn't reach the phonons' energy, the parabola is fitted where it comes nearest to that, and is rough. In the coupling, a split-off band counts by its Boltzmann factor at 300 K, or is left out if it's over 0.04 eV away and flat in some direction. A polaron's mass is the conductivity mass times the factor that Feynman's whole solution gives for the ellipsoid that best fits its band."]}, "run_times": {"this_property": ["r²SCAN DFPT Γ-point phonons, permittivity and Born charges with their ground state (13 atoms, 48 k-points, further k-points of its own for the field's response): 41 s on 4 vCPUs (AMD EPYC).", "r²SCAN single point with band energies, 2 runs (13 atoms, 48 k-points): 6 s (bands at 1 k-point) and 15 s (bands at 70 k-points) on 4 vCPUs (AMD EPYC).", "r²SCAN single point with band energies (13 atoms, 48 k-points, bands at 393 k-points): 14 s on 16 vCPUs (AMD EPYC).", "Together these used 7.9 vCPU-minutes."]}}